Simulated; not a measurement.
{"formula": "KPaP2", "space_group": "R-3m", "property": "band gap", "method": {"name": "HSE06, without phonons or spin–orbit coupling, but for the values that name the coupling", "program": "dft", "known_error": "In our three tests on gaps that end in an empty f level, HSE06 without spin–orbit coupling lay 0 to 1.1 eV above the measured optical gap."}, "notes": ["HSE06's band edges were sought on its k-mesh, at points where the ground state's bands lie at or near their edges, and where its own levels pointed to a narrower gap. So a place that symmetry doesn't fix is usually taken from those bands, and is only rough.", "The change that spin–orbit coupling makes to the gap is from HSE06 made self-consistent with it.", "Coordinates of k are in the reciprocal axes of the conventional cell.", "The remaining notes are on the crystal's structure and ground state.", "Few compounds of Pa have been made, so a missing competing phase is likelier than usual."], "structure": {"cell": {"a": 4.153, "c": 22.04}, "sites": [["K", "3a", 0, 0, 0], ["Pa", "3b", 0, 0, 0.5], ["P", "6c", 0, 0, 0.2289]], "relaxed_in": "r²SCAN+rVV10", "starting_structure": "a calculated one from the Alexandria database"}, "values": {"band_gap_eV": 2.07, "gap_type": "indirect", "valence_top_at": "near k = (0.2, 0.2, 1.4)", "conduction_bottom_at": "near k = (0, 0.23, 1.47)", "least_direct_gap_eV": 2.16, "least_direct_gap_at": "near k = (0.17, 0.18, 1.49)", "band_gap_with_spin_orbit_eV": 2.04, "least_direct_gap_with_spin_orbit_eV": 2.13}, "ground_state": {"method": "r²SCAN+rVV10", "program": "dft", "energy_above_hull_meV_per_atom": 0, "band_gap_eV": 1.44, "band_gap_with_spin_orbit_eV": 1.36, "magnetic_order": "none"}, "run_times": {"this_property": ["HSE06 single point with band energies, 2 runs (4 atoms): 17 s (32 k-points, bands at 3 k-points) and 1.8 min (196 k-points, bands at 8 k-points) on 16 vCPUs (Intel Xeon).", "HSE06+SOC single point with band energies (4 atoms, 32 k-points, bands at 3 k-points): 80 s on 16 vCPUs (Intel Xeon).", "Together these used 55 vCPU-minutes."]}}